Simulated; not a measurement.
{"formula": "CaWO4", "space_group": "I4_1/a", "property": "surface energy and band edges", "of": {"face": "(1 0 1)", "termination": "O, with O at 1.24 Å, W at 1.56 Å and O at 2.30 Å beneath it as cut"}, "method": {"name": "r²SCAN on a slab, with HSE06 for the band edges that are marked so", "program": "dft", "known_error": "In our tests on ten faces, ionisation energies were on average 0.4 eV off in HSE06 and 0.8 in r²SCAN, and up to 1.1 and 1.7 too low (MgO), and seven faces' affinities 0.3 and 0.4 eV off on average, and up to 0.9 and 1.2; the surface energy is untested."}, "notes": ["The band edges are the crystal's own, and leave out the face's states in the gap.", "The cut isn't flat, but goes round some atoms.", "The cut breaks 18.3 Ca–O (2.44 to 2.47 Å) bonds per nm², for the two new faces together.", "The slab is bare and stoichiometric. A learned potential (PET-OMat) chose its cut and starting positions, from which r²SCAN relaxed it, with its middle held. A reconstruction may have been missed.", "The values leave out spin–orbit coupling.", "The remaining notes are on the crystal's structure and ground state.", "In a wide-gap oxide of Ti, V, Nb, Ta, Mo or W, the gap in r²SCAN is typically 0 to 15% below the measured edge of absorption, by our tests."], "structure": {"origin_choice": 2, "cell": {"a": 5.243, "c": 11.341}, "sites": [["Ca", "4a", 0, 0.25, 0.125], ["W", "4b", 0, 0.25, 0.625], ["O", "16f", 0.1535, 0.0087, 0.711]], "relaxed_in": "r²SCAN", "starting_structure": "a calculated one from the Materials Project", "slab": {"atoms": 60, "thickness_A": 23.8, "surface_cell": {"a": 5.24, "b": 6.77, "gamma": 112.8}}}, "values": {"surface_energy_J_per_m2": 0.87, "ionisation_energy_eV": 9.62, "electron_affinity_eV": 5.01, "ionisation_energy_hse06_eV": 10.43, "electron_affinity_hse06_eV": 4.72, "gap_at_face_eV": 3.79, "filled_surface_states_above_valence_top_eV": 0.81, "tensile_surface_stress_averaged_over_directions_N_per_m": 1.0, "outer_atoms_move_out_from_slab_middle_A": {"O": -0.1}}, "ground_state": {"method": "r²SCAN", "program": "dft", "energy_above_hull_meV_per_atom": 0, "magnetic_order": "none"}, "notes_on_the_results": {"notes": ["Another cut of this face gives 0.7 J/m².", "The remaining notes are on the crystal's structure and ground state.", "The crystal's relaxation began in space group C2/c with 12 atoms in the primitive cell, and ended within 0.03 Å of the higher symmetry of space group I4_1/a.", "An estimate puts this formula's other structure higher. It rests on a stored DFT result in the DFT code's r²SCAN+rVV10, shifted by a fit to the scale of the DFT code's r²SCAN. Only the shift depends on a structure that a learned potential relaxed."]}, "run_times": {"this_property": ["The learned potential PET-OMat, first guess at the structure, which DFT may not use (12 atoms): 7 s on 4 vCPUs (Intel Xeon).", "The learned potential PET-OMat, screening and relaxations of candidate slabs, 3 runs (at most 128 atoms): from 1.7 min (1 face) to 11 min (12 faces) on 16 vCPUs (AMD EPYC), summing to 15 min.", "r²SCAN relaxation in a fixed cell, 8 runs (cell with vacuum): from 24 s (24 atoms, 16 k-points, 7 steps) to 2.3 min (60 atoms, 12 k-points, 5 steps) on 16 vCPUs, summing to 11 min.", "r²SCAN single point, 7 runs: from 5 s (12 atoms, 80 k-points) to 22 s (36 atoms, 6 k-points, cell with vacuum) on 4 vCPUs (AMD EPYC), summing to 81 s.", "r²SCAN single point, 8 runs (cell with vacuum): from 10 s (48 atoms, 4 k-points) to 91 s (60 atoms, 12 k-points) on 16 vCPUs, summing to 4.2 min.", "r²SCAN single point with band energies, 4 runs (cell with vacuum): from 21 s (36 atoms, 16 k-points, bands at 38 k-points) to 1.8 min (72 atoms, 9 k-points, bands at 20 k-points) on 16 vCPUs (AMD EPYC), summing to 4.8 min.", "r²SCAN single point with band energies, 2 runs (12 atoms, bands at 1 k-point): 2 s (32 k-points) and 3 s (4×4×4 k-mesh) on 4 vCPUs (AMD EPYC).", "HSE06 single point with band energies (12 atoms, 32 k-points, bands at 1 k-point): 18 s on 16 vCPUs (AMD EPYC).", "HSE06 single point, 4 runs (cell with vacuum): from 91 s (24 atoms, 9 k-points) to 8.8 min (48 atoms, 4 k-points) on 16 vCPUs, summing to 17 min.", "Together these used 14 vCPU-hours.", "These runs were for 4 cuts of its faces together."]}}